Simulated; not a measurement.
{"formula": "KCdZnBr5", "space_group": "C2/c", "property": "band gap", "method": {"name": "HSE06, without phonons or spin–orbit coupling, but for the values that name the coupling", "program": "dft", "known_error": "In our tests on 31 oxides and halides of Zn, Cd, Ga, In, Ge, Sn or Sb, HSE06's gap was nearly always narrower than the measured one, by 0.55 eV on average."}, "notes": ["Coordinates of k are in the reciprocal axes of the conventional cell."], "values": {"band_gap_eV": 3.87, "gap_type": "indirect", "valence_top_at": "zone-boundary point k = (0.5, 0.5, 0)", "conduction_bottom_at": "Γ", "least_direct_gap_eV": 3.9, "least_direct_gap_at": "Γ", "band_gap_with_spin_orbit_eV": 3.81}, "structure": {"cell": {"a": 9.116, "b": 12.126, "c": 9.65, "beta": 112.32}, "sites": [["K", "4e", 0, 0.3552, 0.25], ["Cd", "4a", 0, 0, 0], ["Zn", "4e", 0, 0.6849, 0.25], ["Br", "4e", 0, 0.0887, 0.25], ["Br", "8f", 0.1273, 0.207, 0.6196], ["Br", "8f", 0.1817, 0.4284, 0.9485]], "relaxed_in": "r²SCAN+rVV10", "starting_structure": "a calculated one from the Alexandria database"}, "ground_state": {"method": "r²SCAN+rVV10", "program": "dft", "energy_above_hull_meV_per_atom": 26, "band_gap_eV": 3.22, "magnetic_order": "none"}, "notes_on_the_results": {"notes": ["The gap with spin–orbit coupling is HSE06's, less the 0.06 eV that the coupling takes from the gap in r²SCAN on this structure."]}, "run_times": {"this_property": ["HSE06 single point with band energies (16 atoms, 18 k-points, bands at 6 k-points): 17 s on 16 vCPUs (AMD EPYC).", "r²SCAN single point (16 atoms, 3×3×3 k-mesh): 18 s on 4 vCPUs (Intel Xeon).", "r²SCAN single point (16 atoms, 84 k-points): 8 s on 16 vCPUs (Intel Xeon).", "r²SCAN single point with band energies, 2 runs (16 atoms, 3×3×3 k-mesh): 7 s (bands at 40 k-points) and 9 s (bands at 56 k-points) on 16 vCPUs.", "r²SCAN+SOC single point with band energies (16 atoms, 3×3×3 k-mesh, with a search for the band edges over many further k-points): 31 s on 16 vCPUs (Intel Xeon).", "Together these used 20 vCPU-minutes.", "Of these, the runs added for a study of the band edges with spin–orbit coupling (methods run: r²SCAN, r²SCAN+SOC) used 16 vCPU-minutes.", "A calculation may also rest on runs that weren't added for it."]}}